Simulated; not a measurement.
{"formula": "BaBr2", "space_group": "Pnma", "property": "relaxed structure and ground state", "method": {"name": "PBE+D3", "program": "dft", "in_general": "The crystal is relaxed with density functional theory in a plane-wave PAW code, using PBE+D3, with spin. That is PBE, a GGA functional, with the D3(BJ) correction for dispersion forces. DFT starts from a learned potential's guess (PET-MAD or PET-OMat) where that lies near the starting structure, and from the starting structure too where the guess goes far. A few collinear magnetic orders are tried wherever a moment survives, and the relaxation keeps the starting symmetry unless such an order lowers it. All this is at 0 K, for perfectly ordered crystals, without zero-point energy, spin–orbit coupling or a Hubbard U."}, "values": {"volume_Å3_per_atom": 33.63, "density_g_per_cm3": 4.89, "formation_energy_eV_per_atom": -2.302, "band_gap_eV": 4.28, "least_direct_gap_eV": 4.28, "magnetic_order": "none"}, "structure": {"cell": {"a": 8.218, "b": 4.954, "c": 9.913}, "sites": [["Ba", "4c", 0.247, 0.25, 0.1169], ["Br", "4c", 0.0272, 0.25, 0.8303], ["Br", "4c", 0.1436, 0.25, 0.4293]], "relaxed_in": "PBE+D3", "starting_structure": "a measured one from the Crystallography Open Database", "before_relaxation": {"space_group": "Pnma", "cell": {"a": 8.276, "b": 4.956, "c": 9.919}, "sites": [["Ba", "4c", 0.2447, 0.25, 0.1149], ["Br", "4c", 0.0284, 0.25, 0.8401], ["Br", "4c", 0.1422, 0.25, 0.4272]]}}, "measured": ["Measured at an unlisted temperature: a = 8.276 Å, b = 4.956 Å and c = 9.919 Å (Brackett et al., Journal of Physical Chemistry 67, 2132, 1963; COD 1527183). The relaxed volume is 0.8% smaller. In the measured cell, the relaxed fractional coordinates put every atom within 0.10 Å of its measured place."], "notes_on_the_results": {"notes": ["Relaxed BaBr₂: space group Pnma, 12 atoms in the primitive cell, 33.63 Å³ per atom, 4.89 g/cm³", "Neighbours: Ba has 9 Br at 3.21 to 3.75 Å. Br1 has 5 Ba (1 at 3.37, 2 at 3.39 and 2 at 3.75 Å). Br2 has 4 Ba (1 at 3.21, 2 at 3.23 and 1 at 3.29 Å).", "Formation energy: −2.302 eV per atom, from bcc Ba (space group Im-3m) and solid Br₂ (space group Cmce).", "Magnetism: no moments survive from a start with parallel spins.", "Band gap (PBE+D3): 4.28 eV, direct, at Γ."]}, "run_times": {"this_calculation": ["PBE+D3 single point, 2 runs (12 atoms): 5 s (108 k-points) and 6 s (24 k-points, spin-polarised) on 4 vCPUs (AMD EPYC).", "PBE+D3 relaxation (12 atoms, 24 k-points, 5 steps): 12 s on 4 vCPUs (AMD EPYC).", "PBE+D3 single point with band energies, 2 runs (12 atoms, 24 k-points): 6 s (bands at 14 k-points) and 9 s (bands at 54 k-points) on 4 vCPUs (AMD EPYC).", "s-dftd3, D3 dispersion energies at several volumes (12 atoms): 2 s on 4 vCPUs (AMD EPYC).", "Together these used 2.7 vCPU-minutes."]}}